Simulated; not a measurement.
{"formula": "C8H11NO7", "space_group": "P-1", "property": "Bader charges", "method": {"name": "r²SCAN+rVV10, with Bader's analysis of the density", "program": "our DFT code", "known_error": "In our tests on over 100 crystals, our DFT code's and VASP's mean charges of an element differed by 0.01 e in the median, and by about 0.3 e at most, in perchlorates, where our DFT code's match a calculation with all the electrons."}, "notes": ["Sites are numbered by element in the order of the structure's list, and are given only where an element's atoms differ by 0.05 e or more.", "A Bader charge is not an oxidation state: in a salt it's usually smaller, and in an alloy it also counts how the atoms share the space.", "Our own script averages the atoms' charges, and gives any maximum of the density on a bond between two like atoms of a non-metal or metalloid to those atoms.", "The remaining notes are on the crystal's structure and ground state.", "The gap in r²SCAN+rVV10 is typically 20 to 30% too narrow, by our tests."], "values": {"mean_charges_e": {"C": 0.56, "H": 0.49, "O": -1.24, "N": -1.2}, "charges_of_unlike_sites_e": {"C1": 1.65, "C2": 0.0, "C3": 0.01, "C4": 0.54, "C5": 0.6, "C6": 0.0, "C7": -0.02, "C8": 1.69, "H1": 0.5, "H2": 0.09, "H3": 0.51, "H4": 0.51, "H5": 0.52, "H6": 0.66, "H7": 0.65, "H8": 0.61, "H9": 0.65, "H10": 0.62, "H11": 0.08, "O1": -1.23, "O2": -1.25, "O3": -1.22, "O4": -1.23, "O5": -1.22, "O6": -1.27, "O7": -1.25}, "mean_basin_volumes_Å3": {"C": 7.8, "H": 2.7, "O": 16.3, "N": 15.0}}, "structure": {"cell": {"a": 6.582, "b": 8.942, "c": 9.278, "alpha": 100.55, "beta": 109.94, "gamma": 112.3}, "sites": [["C", "2i", 0.0403, 0.2101, 0.3066], ["C", "2i", 0.175, 0.3838, 0.4347], ["C", "2i", 0.1869, 0.5286, 0.395], ["C", "2i", 0.2908, 0.4024, 0.6004], ["C", "2i", 0.3095, 0.6914, 0.5167], ["C", "2i", 0.4136, 0.5642, 0.7219], ["C", "2i", 0.4265, 0.7096, 0.6826], ["C", "2i", 0.4343, 0.1168, 0.1861], ["H", "2i", 0.0861, 0.238, 0.7687], ["H", "2i", 0.1008, 0.5144, 0.2673], ["H", "2i", 0.1284, 0.8157, 0.165], ["H", "2i", 0.123, 0.3844, 0.9327], ["H", "2i", 0.1511, 0.2063, 0.9456], ["H", "2i", 0.1805, 0.9315, 0.9255], ["H", "2i", 0.1931, 0.1626, 0.5396], ["H", "2i", 0.3005, 0.7067, 0.0042], ["H", "2i", 0.4075, 0.9289, 0.5782], ["H", "2i", 0.4387, 0.6815, 0.1607], ["H", "2i", 0.4979, 0.5772, 0.8492], ["O", "2i", 0.0421, 0.0824, 0.3404], ["O", "2i", 0.0808, 0.8004, 0.843], ["O", "2i", 0.2828, 0.2641, 0.6448], ["O", "2i", 0.2991, 0.6191, 0.0519], ["O", "2i", 0.3112, 0.8269, 0.4726], ["O", "2i", 0.3126, 0.1032, 0.0399], ["O", "2i", 0.4391, 0.9893, 0.224], ["N", "2i", 0.0574, 0.2549, 0.8709]], "relaxed_in": "r²SCAN+rVV10", "starting_structure": "a measured one from the Crystallography Open Database"}, "ground_state": {"method": "r²SCAN+rVV10", "program": "our DFT code", "energy_above_hull_meV_per_atom": 108, "magnetic_order": "none"}, "run_times": {"this_property": ["Our DFT code, r²SCAN+rVV10 single point with Bader charges (54 atoms, 100 k-points): 39 s on 16 vCPUs (AMD EPYC)."]}}